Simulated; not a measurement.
{"property": "local vibrational modes of a defect", "host": "germanium", "formula": "Ge", "defect": "Si on a site of Ge", "symbol": "Si_Ge", "charge": "0", "space_group_of_the_host": "Fd-3m", "series": ["Local modes of an atom on a site of Ge in germanium", "Local modes of Si_Ge in germanium, by charge", "Local modes of Si_Ge(0) across hosts"], "method": "Every value is calculated by DFT, and not measured, in the plane-wave PAW program VASP 6.6.1, and is in the meta-GGA r²SCAN unless it's under another method's name. The cell has 64 sites, on the measured lattice (at 298 K, doi:10.1107/S0021889875010965), with a shifted 2×2×2 k-mesh, a cutoff of 500 eV and the PAW files Ge_d and Si. Each run began with a rough one in PBEsol. The form and spin that it starts from were the lowest at this charge in HSE06, in a search of many sites, shapes and spins in our DFT code, on an earlier build, in which this charge is stable for some Fermi levels. That leaves out states whose carrier spreads into the host's bands. Such a search misses a lower form in about 4% of cases. r²SCAN relaxed that start, and moved the light atom (Si#1) by ±0.02 Å along three axes. The other force constants began as the perfect supercell's in r²SCAN, with guessed springs for new bonds. Those that a local mode needs were then calculated, by further moves along it, until at least 95% of it lay along calculated moves. That analysis is by our own code. To compare methods, r²SCAN, the screened hybrid HSE06 and the GGAs PBEsol and RPBE were each set to relax the defect in a cell of 64 sites with one k-point, and to move it there along the highest of those modes, up to three (only the highest of a degenerate set), allowing for a small change in their shape. All keep that one lattice. Each method's own would change its values. There is no dispersion term, spin–orbit coupling, temperature or zero-point expansion of the lattice.", "lab_check": "For modes of heavier atoms, r²SCAN passed a check against 45 measured lines in semiconductors, with none in an oxide. It found no mode for one. Its harmonic values of the rest were 2.0% off on average and 9% at worst, and its changes between defects in one host were 8% off, with the right sign in 269 of the 270 that were over 3%. HSE06 was about 2% off, and PBEsol and RPBE 3 to 4% too low. Over both H and heavier atoms, 45 isotope shifts were 4.6% off. Most of the measured lines were read in abstracts, reviews and tables, and no mode in a gap of the host's bands was among them.", "known_error": "No larger cell was tried in this host. In silicon, a cell of this size with this k-mesh mostly gave wavenumbers up to 3% lower than one of 216 sites, and another structure for H beside Pt or Ag. Harder PAW files at 950 eV changed 115 defects' modes by 0.5% on average and 7% at most. Moving every atom changed three defects' by at most 0.2%. A mode near a band's edge can count as local in one cell and not in another, and one can be missed if it's weakly localised, above all in a gap, or if it lies mostly on a displaced neighbour. Under 1,000 cm⁻¹ HSE06's values, which come from its forces, are now and then rough. ", "definitions": "A local mode here lies outside the perfect crystal's phonon bands (over 1% above their top, or in a gap and 2.5% clear of them), and has at least 30% of its kinetic energy on the light atoms and their neighbours. The defect's other atoms may have modes of their own, which are given apart, and only where they were calculated and lie over 2% above the bands. The point group is that of the atoms within about 3 Å of the defect, to 0.05 Å. Modes that it makes degenerate are given as one, at their mean, since the cell's shape and its k-points can split them, and can lower the point group too. Wavenumbers are harmonic unless they're called anharmonic, and are for each element's commonest isotope. Whether a mode shows in infrared absorption or Raman scattering isn't calculated. A light atom's force constants and own wavenumbers are with every other atom held, along its three principal axes, and aren't lines of a spectrum. Its quartiles are those of the wavenumbers among which its kinetic energy along that axis is shared once all atoms move. Inside the host's bands these are rough, since they rest mostly on the perfect crystal's force constants, and are no sharp lines. A small v is a vacancy.", "structure_in_r²SCAN": {"shape": "One Si lies on a 4-fold site of Ge, with 4 Ge at 2.41 Å.", "point_group": "Td", "atoms_Å": {"Si#1": "0.000 0.000 0.000", "Ge#2": "-1.392 1.389 -1.389", "Ge#3": "1.389 1.389 1.392", "Ge#4": "1.389 -1.392 -1.389", "Ge#5": "-1.390 -1.391 1.391"}, "largest_force_left_eV/Å": 0.003}, "electrons_in_r²SCAN": {"net_spin_μB": 0, "least_gap_within_one_spin_at_the_k_point_eV": 0.94, "energies_of_other_net_spins_above_it_unrelaxed_with_64_sites_and_one_k_point_eV": {"2 μB": 0.84}}, "top_of_the_host's_phonon_bands_in_r²SCAN": "297 cm⁻¹, from the force constants of a perfect cell of 216 sites.", "local_modes": [{"r²SCAN_wavenumber_cm⁻¹": 383, "degeneracy": 3, "split_in_this_cell_into_cm⁻¹": [383, 383, 383], "lies": "29% above the host's phonon bands", "shares_of_its_kinetic_energy": {"Si#1": 0.79, "Ge#2": 0.05, "Ge#3": 0.05, "Ge#5": 0.05, "Ge#4": 0.05}, "isotopes_in_r²SCAN": [{"change": "³⁰Si in place of ²⁸Si at Si#1", "wavenumber_cm⁻¹": 373, "shift_cm⁻¹": -10.2}], "by_method_with_64_sites_and_one_k_point_cm⁻¹": {"r²SCAN": 392, "HSE06": 394, "PBEsol": 378, "RPBE": 388}, "methods'_range_as_%_of_their_mean": 4.1}], "light_atoms_in_r²SCAN": [{"atom": "Si#1", "neighbours_Å": {"Ge#2": 2.408, "Ge#3": 2.408, "Ge#4": 2.408, "Ge#5": 2.409}, "principal_axes": [{"axis": "0.74 -0.06 0.67", "force_constant_eV/Å²": 12.5, "own_wavenumber_cm⁻¹": 349, "quartiles_cm⁻¹": [380, 380, 380]}, {"axis": "0.31 -0.85 -0.43", "force_constant_eV/Å²": 12.5, "own_wavenumber_cm⁻¹": 349, "quartiles_cm⁻¹": [380, 380, 380]}, {"axis": "-0.59 -0.52 0.61", "force_constant_eV/Å²": 12.5, "own_wavenumber_cm⁻¹": 348, "quartiles_cm⁻¹": [380, 380, 380]}]}], "bonds_by_method_with_64_sites_and_one_k_point_Å": {"mean from Si#1 to Ge#2, Ge#3, Ge#4 and Ge#5": {"r²SCAN": 2.408, "HSE06": 2.408, "PBEsol": 2.41, "RPBE": 2.403}}, "host_crystal": {"primitive_cell_Å": ["0.0000 2.8289 -2.8289", "-2.8285 -2.8288 0.0000", "0.0000 2.8289 2.8289"], "supercell_matrices": {"64 sites": [[2, 4, 2], [2, 0, 2], [2, 0, -2]]}}, "run_times": ["r²SCAN relaxation, force constants and local modes, in VASP, in the small cell, on a 2×2×2 k-mesh (64 atoms): 2,458 s on 32 vCPUs (AMD EPYC).", "r²SCAN relaxation and displacements, in VASP, in the small cell (64 atoms): 697 s on 16 vCPUs (AMD EPYC).", "HSE06 relaxation and displacements, in VASP, in the small cell (64 atoms): 1,250 s on 32 vCPUs (AMD EPYC).", "PBEsol relaxation and displacements, in VASP, in the small cell (64 atoms): 289 s on 16 vCPUs (Intel Xeon).", "RPBE relaxation and displacements, in VASP, in the small cell (64 atoms): 563 s on 16 vCPUs (AMD EPYC).", "r²SCAN single point at another spin, in VASP, in the small cell (64 atoms): 270 s on 32 vCPUs (Intel Xeon)."]}